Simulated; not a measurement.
{"formula": "Cs2N2Br", "space_group": "C2/m", "property": "orbital make-up of the electronic states", "method": {"name": "r²SCAN+rVV10, with Löwdin's projections of the states", "program": "our DFT code", "known_error": "In our tests on 61 crystals, our DFT code and VASP agreed within 0.05 eV on a centre and 1 point on a share nine times in ten, but another choice of orbitals often changes a share by 10 to 60% of itself, and typically moves a centre by 0.1 eV, or by 0.3 for an early metal's d and 0.7 for a metal's p."}, "notes": ["Our DFT code projects the states on free atoms' orbitals, made orthogonal by Löwdin's method, and our own script averages over energy, so counts and shares are approximate.", "A shell's centre is the mean energy of the middle 80% of its filled states, over all its element's atoms, and its marks are the means around their 10% and 90% points. Its count includes its share of the bonds, so a formally empty shell has one too.", "Energies are from the valence-band top, and states are counted down to −12 eV, or −17 for Cs 5p. A shell may have gaps between its marks, so its centre is a mean and needn't be a level. Weight in a distant band can pull a mark far out, and the centre too.", "The shares of the highest filled and the lowest empty state are means over any states that are degenerate with them. Those within 0.3 eV can differ, since a flatter band nearby can outweigh that state.", "The rest of the states lies in shells that aren't named, such as most elements' outer s, or in no orbital, as between the atoms. Most metals' empty p shells aren't projected on, so their neighbours' counts and shares take in part of that weight.", "The empty d shell of Cs isn't projected on, so the other atoms' shares take in part of that weight.", "These states are calculated without spin–orbit coupling, which would split Br 4p and Cs 5p.", "The remaining notes are on the crystal's structure and ground state.", "r²SCAN+rVV10 can choose the wrong magnetic order, or give one to a crystal that really has none."], "caution": "Some of these results are doubtful; see the notes after them.", "values": {"filled_shells": {"Cs 5p": {"electrons_per_atom": 6.0, "centre_eV": -10.17, "lower_mark_eV": -10.6, "upper_mark_eV": -9.4}, "N 2p": {"electrons_per_atom": 3.4, "centre_eV": -7.41, "lower_mark_eV": -10.6, "upper_mark_eV": -2.6}, "Br 4p": {"electrons_per_atom": 5.8, "centre_eV": -4.16, "lower_mark_eV": -4.3, "upper_mark_eV": -4.0}}, "shares_within_0.3_eV_of_the_valence_band_top_percent": {"N 2p": 82, "the rest": 18}, "shares_within_0.3_eV_of_the_conduction_band_bottom_percent": {"N 2p": 81, "the rest": 19}, "shares_of_the_highest_filled_state_percent": {"N 2p": 85, "the rest": 15}, "shares_of_the_lowest_empty_state_percent": {"N 2p": 77, "the rest": 23}}, "structure": {"cell": {"a": 8.342, "b": 5.018, "c": 8.912, "beta": 114.9}, "sites": [["Cs", "4i", 0.2217, 0, 0.7314], ["N", "4i", 0.4553, 0, 0.5355], ["Br", "2a", 0, 0, 0]], "relaxed_in": "r²SCAN+rVV10", "starting_structure": "a calculated one from the Alexandria database"}, "ground_state": {"method": "r²SCAN+rVV10", "program": "our DFT code", "energy_above_hull_meV_per_atom": 35, "magnetic_order": "antiferromagnetic"}, "notes_on_the_results": {"notes": ["What a shell has below the lowest energy that is counted, as in the 2s bands of N, O and F, is left out, so its count can be short. That limit may run through a band here, so the marks and centres of N 2p may depend on it.", "The highest energy at which Cs 5p holds most of the states is −9.47 eV, and the next band begins 1.50 eV above that.", "The remaining notes are on the crystal's structure and ground state.", "In its magnetic order, a distortion strains the crystal by up to 0.4%, which is averaged out in the structure that is given.", "In r²SCAN+rVV10, a gap as narrow as this crystal's is often half the real one, or less."]}, "run_times": {"this_property": ["Our DFT code, r²SCAN+rVV10 single point with density of states (10 atoms, 96 k-points, 588-point k-mesh for the density of states, spin-polarised): 89 s on 16 vCPUs (Intel Xeon)."]}}